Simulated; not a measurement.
{"formula": "Ru2TiAl", "space_group": "P4/mmm", "property": "Mössbauer parameters", "of": {"nucleus": "99Ru"}, "method": {"name": "r²SCAN", "program": "dft", "known_error": "In our tests its isomer shifts missed 11 measured ones by 0.06 mm/s on average, of a range of 1.9."}, "notes": ["The parameters are for atoms at rest. Velocities are for the γ ray of 89.4 keV. The coupling is eQVzz, for the excited level's tabulated quadrupole moment Q of +231 mb (Stone, IAEA, INDC(NDS)-0833, 2021).", "The isomer shift is against Ru metal, from the density at the nucleus by a straight line that is fitted to the measured shifts of 11 sites. Four of those are complex ions, which we calculated in salts of our own choice. We haven't compared this nucleus's calculated couplings with measured ones."], "values": {"sites": {"Ru": {"isomer_shift_mm_per_s": -0.2, "quadrupole_coupling_mm_per_s": -0.17, "Vzz_1e21_V_per_m2": -2.21, "asymmetry": 0, "Vzz_axis": "along c"}}}, "structure": {"cell": {"a": 3.035, "c": 6.015}, "sites": [["Ru", "2g", 0, 0, 0.2529], ["Ti", "1c", 0.5, 0.5, 0], ["Al", "1d", 0.5, 0.5, 0.5]], "relaxed_in": "r²SCAN", "starting_structure": "a calculated one from the Open Quantum Materials Database"}, "ground_state": {"method": "r²SCAN", "program": "dft", "energy_above_hull_meV_per_atom": 9, "magnetic_order": "none"}, "notes_on_the_results": {"notes": ["By Löwdin's projections, Ru's d orbitals hold 7.53 electrons, and dxy + dx²−y² − (dxz + dyz)/2 − dz² is −0.04, with z along the axis of Vzz. These counts move charge from anions to cations, so they compare only between sites with like neighbours, and to about 0.03 electron. A positive imbalance makes Vzz more positive, but uneven p orbitals, which aren't counted, often outweigh it.", "The remaining notes are on the crystal's structure and ground state.", "The crystal lies 9 meV per atom above another structure of this formula, one from the Materials Project in space group Fm-3m."]}, "run_times": {"this_property": ["r²SCAN single point with electric field gradients (4 atoms, 17,576 k-points): 9 s on 16 vCPUs (Intel Xeon).", "r²SCAN single point with electric field gradients (4 atoms, 7,056 k-points): 26 s on 4 vCPUs (Intel Xeon).", "r²SCAN single point (4 atoms, 3,872 k-points): 15 s on 4 vCPUs (AMD EPYC).", "Together these used 5.1 vCPU-minutes."]}}